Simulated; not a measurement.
{"formula": "Bi2Te3", "space_group": "R-3m", "property": "the elastic constants, and the bulk, shear and Young's moduli", "method": {"name": "small strains, starting from the crystal as relaxed in r²SCAN+rVV10", "program": "our DFT code", "run_in": "r²SCAN+rVV10", "as_run": ["Our DFT code strained the relaxed crystal, in r²SCAN+rVV10."], "by_quantity": ["bulk modulus: r²SCAN+rVV10, Hill's mean"], "in_general": "The cell is strained slightly along each independent direction, its atoms are relaxed, and the elastic constants are read from the stresses, in the ground state's own method and magnetic order. The moduli are Hill's means for a dense polycrystal at 0 K. They say how a perfect crystal gives at first, and nothing of when it yields or breaks. Our DFT code, VASP or ABINIT gives the forces and stresses, and our own scripts fit the constants to them. Outside our DFT code they also relax the atoms, and they correct VASP's stress for its cutoff."}, "notes": ["Our DFT code strained the relaxed crystal, in r²SCAN+rVV10."], "values": {"bulk_modulus_in_GPa": 29, "shear_modulus_in_GPa": 18, "Young's_modulus_in_GPa": 45}, "structure": {"cell": {"a": 4.393, "c": 31.47}, "sites": [["Bi", "6c", 0, 0, 0.3982], ["Te", "3a", 0, 0, 0], ["Te", "6c", 0, 0, 0.2141]], "relaxed_in": "r²SCAN+rVV10", "starting_structure": "a measured one from the Crystallography Open Database"}, "notes_on_the_results": {"notes": ["Elastic constants in GPa (atoms relaxed under strains of about 1%, x along a and y in the plane of a and b): C₁₁ = 70.1, C₁₂ = 18.8, C₁₃ = 18.5, C₃₃ = 32.2, C₄₄ = 19.5, C₁₄ = −10.2.", "A polycrystal, by Hill's mean: bulk modulus 29.5 GPa, shear modulus 18.3 GPa, Young's modulus 45.5 GPa, Poisson's ratio 0.24."]}, "run_times": {"this_calculation": ["Our DFT code, r²SCAN+rVV10 relaxation in a fixed cell for the elastic constants, 5 runs (5 atoms, 392 k-points): from 12 s (3 steps) to 41 s (4 steps) on 16 vCPUs (Intel Xeon), summing to 2.5 min.", "Our DFT code, r²SCAN+rVV10 single point for the elastic constants (5 atoms, 392 k-points): 8 s on 4 vCPUs (Intel Xeon).", "Together these used 41 vCPU-minutes."]}}